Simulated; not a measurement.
{"formula": "Cs2KRuF6", "space_group": "Fm-3m", "property": "Mössbauer parameters", "of": {"nucleus": "99Ru"}, "method": {"name": "r²SCAN", "program": "dft", "known_error": "In our tests its isomer shifts missed 11 measured ones by 0.06 mm/s on average, of a range of 1.9."}, "notes": ["The parameters are for atoms at rest. Velocities are for the γ ray of 89.4 keV. The coupling is eQVzz, for the excited level's tabulated quadrupole moment Q of +231 mb (Stone, IAEA, INDC(NDS)-0833, 2021).", "The hyperfine field rests on the calculated magnetic order, leaves out its orbital and dipolar parts, which can be as large, and isn't given as a value. In our tests on two oxides, with parallel spins, it was 0.9 and 2.9 times the measured one.", "The isomer shift is against Ru metal, from the density at the nucleus by a straight line that is fitted to the measured shifts of 11 sites. Four of those are complex ions, which we calculated in salts of our own choice. We haven't compared this nucleus's calculated couplings with measured ones.", "The gradients are those of the magnetic state, whose order, uneven filling of the orbitals or slight distortion can give a site a gradient or an asymmetry that the structure's symmetry forbids.", "The gradient at Ru depends on how its open d shell is filled, which spin–orbit coupling, left out here, can change. In our tests on four salts of Fe with nearly degenerate d orbitals, the splittings were mostly 1.6 to 3 times too large.", "The remaining notes are on the crystal's structure and ground state.", "r²SCAN can choose the wrong magnetic order, or give one to a crystal that really has none."], "caution": "The crystal's structure or ground state is in some doubt; see the notes after the results.", "values": {"sites": {"Ru": {"isomer_shift_mm_per_s": -0.76, "quadrupole_coupling_mm_per_s": -1.86, "Vzz_1e21_V_per_m2": -24.0, "asymmetry": 0, "Vzz_axis": "along ⟨100⟩ (towards a neighbouring F)", "contact_hyperfine_field_T": null}}}, "structure": {"cell": {"a": 9.097}, "sites": [["Cs", "8c", 0.25, 0.25, 0.25], ["K", "4a", 0, 0, 0], ["Ru", "4b", 0.5, 0.5, 0.5], ["F", "24e", 0.2794, 0, 0]], "relaxed_in": "r²SCAN", "starting_structure": "a calculated one from the Materials Project"}, "ground_state": {"method": "r²SCAN", "program": "dft", "energy_above_hull_meV_per_atom": 0, "magnetic_order": "ferromagnetic", "kind_of_order_is_decided_in_this_method": false}, "notes_on_the_results": {"notes": ["At Ru the calculation gives a contact hyperfine field of −23.6 T, counted as positive along the crystal's net spin moment.", "By Löwdin's projections, Ru's d orbitals hold 6.26 electrons, and dxy + dx²−y² − (dxz + dyz)/2 − dz² is −0.79, with z along the axis of Vzz. These counts move charge from anions to cations, so they compare only between sites with like neighbours, and to about 0.03 electron. A positive imbalance makes Vzz more positive, but uneven p orbitals, which aren't counted, often outweigh it.", "The structure's symmetry would allow no gradient at Ru, but the calculated crystal lies slightly off that symmetry, by too little to be shown.", "The remaining notes are on the crystal's structure and ground state.", "The magnetic order is undecided, since the lowest states are too close to rank with confidence.", "A distortion to a lower symmetry strains the crystal by up to 0.9% and shifts atoms by up to 0.02 Å, which is averaged out in the structure that is given.", "Without a U, the gap in r²SCAN of a compound with moments on an open d shell can be several times too narrow.", "The ground state leaves out spin–orbit coupling, which is strong on Ru, and can change or remove the moments, and with them the order and any gap."]}, "run_times": {"this_property": ["r²SCAN single point with electric field gradients (10 atoms, 200 k-points, spin-polarised): 34 s on 4 vCPUs (Intel Xeon).", "r²SCAN single point (10 atoms, 200 k-points, spin-polarised): 37 s on 4 vCPUs (Intel Xeon).", "Together these used 4.7 vCPU-minutes."]}}